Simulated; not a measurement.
{"formula": "LaIrSi", "space_group": "P2_1/c", "property": "optical response and colour of a metal", "method": {"name": "r²SCAN", "program": "dft", "known_error": "In our tests on 21 metals, its reflectance near 633 nm missed the measured one by 4 percentage points in the median, but by 19 to 28 in copper, TiN and AuAl₂, and in an earlier test by 38 in VN."}, "notes": ["The spectrum is that of independent particles, without local fields or spin–orbit coupling. The free electrons' damping isn't calculated, but taken as 0.1 eV. The transitions between bands are smeared by 0.1 eV, and their lifetimes, which would smooth peaks and dips, are left out.", "A reflectance is a flat surface's at normal incidence, and the colour is that of its mirror reflection in daylight. They and ε are means over polarisations. The film is free-standing and has that mean ε, and the sunlight is AM1.5G. The sphere is far smaller than the wavelength, and a value for a range is a mean over photon energy.", "r²SCAN misplaces the f levels of La, so the transitions from or to them are unreliable.", "The lowest plasmon is taken as the first energy at which ε₁ rises through zero with an ε₂ under 2, or under 5 if that zero is sharp. The strongest peak of energy loss can lie far higher. Over 8 eV ε₁ often grazes zero, so the plasmon can be many eV wide, and another zero could have counted. Its energy hasn't been tested against measurement."], "caution": "The crystal's structure or ground state is in some doubt; see the notes after the results.", "values": {"unscreened_plasma_energy_of_free_electrons_eV": 2.3, "least_unscreened_plasma_energy_over_polarisations_eV": 2.1, "polarisation_of_plasmon_and_onset": "in the direction in which the crystal conducts best", "lowest_plasmon_eV": 14.25, "interband_onset_eV": null, "reflectance_percent": {"450 nm": 48, "550 nm": 47, "633 nm": 46, "650 nm": 47}, "permittivity_at_633_nm": {"ε1": 8.6, "ε2": 18}, "interband_ε2": {"0.5 eV": 45, "0.75 eV": 27, "1 eV": 22, "1.25 eV": 18, "1.5 eV": 18, "2 eV": 18, "3 eV": 16, "5 eV": 9.4}, "colour_CIELAB": {"L*": 74, "a*": 0, "b*": -1, "C*": 1}, "sunlight_absorbed_by_an_opaque_piece_percent": 51, "daylight_through_a_10_nm_film_percent": 25, "width_of_hyperbolic_range_eV": 0.0, "absorption_of_a_small_sphere_in_water_um2_per_um3": {"400 to 700 nm": 12, "700 to 1350 nm": 5.3}, "mean_interband_ε2_from_800_to_2500_nm": 24}, "structure": {"cell": {"a": 6.134, "b": 6.455, "c": 7.767, "beta": 121.82}, "sites": [["La", "4e", 0.2031, 0.1285, 0.4006], ["Ir", "4e", 0.3607, 0.606, 0.3112], ["Si", "4e", 0.2854, 0.6311, 0.581]], "relaxed_in": "r²SCAN", "starting_structure": "a calculated one from the Alexandria database"}, "ground_state": {"method": "r²SCAN", "program": "dft", "energy_above_hull_meV_per_atom": 53, "magnetic_order": "none"}, "notes_on_the_results": {"notes": ["The free electrons' plasma energy is 2.30 eV (2.6 at 10° from a, 2.2 along b and 2.1 at 42° from c). The plasmon is given for light polarised in the direction in which the crystal conducts best. That polarisation's ε₁ first rises through zero at 0.74 eV, but with an ε₂ of 30 that is too damped to count as a plasmon. The lowest zero that is sharp, or has little loss, is the plasmon at 14.25 eV.", "For light polarised in the direction in which the crystal conducts best, the ε₂ of the transitions between bands is already over 1 at 0.3 eV, the lowest energy that is looked at, so no onset is given. A clear window, in which it stays under 1 just above the plasmon, is looked for only where the plasmon lies under 5 eV.", "At 633 nm, depending on the polarisation, the reflectance runs from 42 to 51%, a contrast of 9 points.", "The absorption of a small sphere of it in water has no strong, clear peak between 0.5 and 5 eV, but rises to 54 μm² per μm³ by 5 eV. The sphere's plasmon needs ε₁ near −3.5 and a small ε₂.", "From 2.81 eV to 4.78 eV, ε₁ is negative for one polarisation and positive for another, and that is the widest of several such stretches. But to count as hyperbolic it has to be larger in size than ε₂ in both, and no such range is 0.05 eV wide. Within that stretch it comes nearest at 3.88 eV, where ε is −2.4 + 11i at 55° from a and 2.1 + 11i at 23° from c.", "The remaining notes are on the crystal's structure and ground state.", "The crystal lies 53 meV per atom above another structure of this formula, a measured one (COD 2107015) in space group P2_13."]}, "run_times": {"this_property": ["r²SCAN single point with independent-particle optics (12 atoms, 252 k-points, 208 bands, k·p interpolation between the k-points): 62 s on 16 vCPUs (AMD EPYC)."]}}